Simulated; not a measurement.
{"formula": "CaHf2Pd9", "space_group": "P4/mmm", "property": "electric field gradients and quadrupole couplings", "method": {"name": "r²SCAN", "program": "our DFT code", "known_error": "In our tests on 74 crystals, 83 quadrupole couplings of various elements lay typically 10% from the measured ones, and within 25% four times in five, though small ones can be far off."}, "notes": ["The gradients are for atoms at rest. Vzz is the tensor's principal value of largest size. A coupling is the size of eQVzz/h, for the isotope's tabulated quadrupole moment Q (Stone, IAEA, INDC(NDS)-0833, 2021). A site's number counts its element's sites in the structure's order.", "Spin–orbit coupling is left out, which can move the gradients at and beside Hf. In our tests it moved some heavy elements' by next to nothing, and Bi's in Bi₂Se₃ by over half."], "caution": "Some of these results are doubtful; see the notes after them.", "structure": {"cell": {"a": 4.011, "c": 12.09}, "sites": [["Ca", "1a", 0, 0, 0], ["Hf", "2g", 0, 0, 0.3328], ["Pd", "1c", 0.5, 0.5, 0], ["Pd", "2e", 0, 0.5, 0.5], ["Pd", "2h", 0.5, 0.5, 0.3387], ["Pd", "4i", 0, 0.5, 0.1779]], "relaxed_in": "r²SCAN", "starting_structure": "a calculated one from the Alexandria database"}, "values": {"sites": {"Ca": {"Vzz_1e21_V_per_m2": 0.28, "asymmetry": 0.0, "Vzz_axis": "along c", "isotope": "43Ca", "quadrupole_coupling_size_MHz": 0.281, "highest_NQR_line_MHz": 0.06}, "Hf": {"Vzz_1e21_V_per_m2": -0.7, "asymmetry": 0.0, "isotope": "177Hf", "quadrupole_coupling_size_MHz": 56.9, "highest_NQR_line_MHz": 12.2}, "Pd1": {"Vzz_1e21_V_per_m2": -10.6, "asymmetry": 0.0, "isotope": "105Pd", "quadrupole_coupling_size_MHz": 168, "highest_NQR_line_MHz": 50.5}, "Pd2": {"Vzz_1e21_V_per_m2": -8.95, "asymmetry": 0.21, "isotope": "105Pd", "quadrupole_coupling_size_MHz": 143, "highest_NQR_line_MHz": 42.5}, "Pd3": {"Vzz_1e21_V_per_m2": -8.83, "asymmetry": 0.0, "isotope": "105Pd", "quadrupole_coupling_size_MHz": 141, "highest_NQR_line_MHz": 42.3}, "Pd4": {"Vzz_1e21_V_per_m2": -10.5, "asymmetry": 0.04, "isotope": "105Pd", "quadrupole_coupling_size_MHz": 168, "highest_NQR_line_MHz": 50.4}}}, "ground_state": {"method": "r²SCAN", "program": "our DFT code", "energy_above_hull_meV_per_atom": 1, "magnetic_order": "none"}, "notes_on_the_results": {"notes": ["At Ca, a coarser mesh of k-points changes the gradient by 12%.", "The gradient at Pd1, Pd2, Pd3 and Pd4 is what is left of large parts that cancel. In our repeats of gradients over 0.3 × 10²¹ V/m² that passed our other checks, our DFT code's and VASP's sizes differed by over a quarter at 3 of 36 sites of Pd and 12 of 55 of Pt.", "At Hf, Pd1, Pd2, Pd3 and Pd4, a coarser mesh of k-points may change the gradient by up to a quarter, or by 0.04 × 10²¹ V/m² where it is small."]}, "run_times": {"this_property": ["Our DFT code, r²SCAN single point with electric field gradients (12 atoms, 968 k-points): 17 s on 16 vCPUs (AMD EPYC).", "Our DFT code, r²SCAN single point with electric field gradients (12 atoms, 432 k-points): 26 s on 4 vCPUs (AMD EPYC).", "Together these used 6.3 vCPU-minutes."]}}